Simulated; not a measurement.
{"formula": "BaAuTe2", "space_group": "I-42d", "property": "plasma frequency and Fermi velocity", "method": {"name": "r²SCAN+rVV10", "program": "The DFT code and BoltzTraP2 26.3.1", "known_error": "In our tests on 28 metals, its plasma frequencies missed the measured ones by 13% in the median and were mostly too high, most of all in the magnets Fe and FeSn, at 1.7 and 2.6 times the measured."}, "notes": ["BoltzTraP2 interpolated the bands from 10206 irreducible k-points. The sums over the Fermi surface are at 300 K, without spin–orbit coupling. The plasma frequency is Drude's, unscreened. All electrons are taken to have one mean free path λ, which isn't calculated. Correlations that make electrons heavier are left out."], "caution": "Some of these results are doubtful; see the notes after them.", "values": {"plasma_frequency_eV": 1.21, "rms_fermi_velocity_1e5_m_per_s": 3.09, "resistivity_times_mean_free_path_1e-16_ohm_m2": 121, "lowest_plasma_frequency_eV": 0.51, "highest_plasma_frequency_eV": 1.44, "resistivity_times_mean_free_path_along_best_axis_1e-16_ohm_m2": 89.3, "resistivity_times_mean_free_path_along_worst_axis_1e-16_ohm_m2": 403}, "structure": {"cell": {"a": 8.319, "c": 7.544}, "sites": [["Ba", "4a", 0, 0, 0], ["Au", "4b", 0, 0, 0.5], ["Te", "8d", 0.3276, 0.25, 0.125]], "relaxed_in": "r²SCAN+rVV10", "starting_structure": "a calculated one from the Alexandria database"}, "ground_state": {"method": "r²SCAN+rVV10", "program": "dft", "energy_above_hull_meV_per_atom": 103, "magnetic_order": "none"}, "notes_on_the_results": {"notes": ["The plasma frequency is 1.44 eV in the ab plane and 0.51 along c, with a root mean square of 1.21. On their own k-mesh, these sums have 0.19 states per eV and atom at the Fermi level.", "The resistivity times λ is 89.3 × 10⁻¹⁶ Ω m² in the ab plane and 403 along c, with a harmonic mean of 121.", "In this method it has few carriers, whose number rests on a slight overlap of the bands, so these figures are only rough."]}, "run_times": {"this_property": ["r²SCAN+rVV10 single point with band energies (8 atoms, 192 k-points, bands at 40 k-points): 29 s on 4 vCPUs (Intel Xeon).", "r²SCAN+rVV10 single point with band energies, 18 runs (8 atoms, 192 k-points): from 11 s (bands at 84 k-points) to 2.1 min (bands at 1,805 k-points) on 16 vCPUs, summing to 15 min.", "BoltzTraP2, band interpolation and Boltzmann transport, 5 runs (8 atoms): from 3 s (3 bands, 40 irreducible k-points) to 19 s (4 bands, 1,330 irreducible k-points) on 4 vCPUs (AMD EPYC), summing to 33 s.", "BoltzTraP2, band interpolation and Boltzmann transport, 2 runs (8 atoms, 4 bands): 73 s (3,610 irreducible k-points) and 9.1 min (10,206 irreducible k-points) on 32 vCPUs (AMD EPYC).", "Together these used 9.6 vCPU-hours."]}}